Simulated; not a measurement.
{"formula": "BiMg2VO6", "space_group": "Pnma", "property": "the electronic and static permittivities, Born charges and optical vibrations at Γ", "method": {"name": "the dielectric response, starting from the crystal as relaxed in r²SCAN", "program": "our DFT code", "run_in": "r²SCAN", "as_run": ["Our DFT code calculated the response to a field and the vibrations at Γ by perturbation theory in r²SCAN, for the relaxed crystal."], "by_quantity": ["birefringence: r²SCAN, of the electrons alone, at long wavelengths; in size", "refractive index: r²SCAN, of the electrons alone, at long wavelengths"], "in_general": "Perturbation theory gives the electronic permittivity and, except in most magnets, the Born charges. Where it can't take the ground state's functional, another stands in. Harmonic vibrations give the ions' part. Against measurements, r²SCAN's electronic permittivity was typically 5% off (HSE06's 2%), at worst 31% high or 66% low, and the top frequency 3%. Across 120 crystals, r²SCAN's static permittivity was typically 4% off below 20, and 21% above. Our DFT code gives the electrons' response and force constants. A repeat uses VASP. Our own scripts take slopes where runs give only forces or Berry phases, impose symmetry and sum rules, find the modes, and apply Gonze and Lee's formulas."}, "notes": ["Our DFT code calculated the response to a field and the vibrations at Γ by perturbation theory in r²SCAN, for the relaxed crystal."], "values": {"electronic_permittivity": 3.77, "static_permittivity": 12.1, "refractive_index": 1.942, "birefringence": 0.147, "lowest_optical_vibration_at_Γ_in_cm⁻¹": 37, "highest_vibration_at_Γ_without_the_longitudinal_shift_in_cm⁻¹": 977, "highest_vibration_at_Γ_with_the_longitudinal_shift_in_cm⁻¹": 977}, "structure": {"cell": {"a": 12.247, "b": 5.451, "c": 7.909}, "sites": [["Bi", "4c", 0.0924, 0.25, 0.0121], ["Mg", "4c", 0.4062, 0.25, 0.1871], ["Mg", "4c", 0.4157, 0.25, 0.8014], ["V", "4c", 0.1985, 0.25, 0.4802], ["O", "4c", 0.2587, 0.25, 0.2888], ["O", "4c", 0.2938, 0.25, 0.6341], ["O", "8d", 0.0069, 0.5028, 0.8298], ["O", "8d", 0.1173, 0.5087, 0.4932]], "relaxed_in": "r²SCAN", "starting_structure": "a calculated one from the Materials Project"}, "notes_on_the_results": {"notes": ["Electronic permittivity ε∞, with the ions held: 3.61 along a, 4.14 along b and 3.57 along c, with a mean of 3.77. Well below the gap and above the vibrations, the mean gives a refractive index of 1.942, and the birefringence is 0.147.", "Born charges in e, as means over directions, with their range over an element's sites: Bi +3.45, Mg +2.36, V +3.47, O −2.08 to −1.72.", "Static permittivity, with the ions free and the cell held: 8.26 along a, 17.9 along b and 10.1 along c, with a mean of 12.1. Of the 8.31 that the ions add to the mean, 2.27 comes from the vibration at 67 cm⁻¹ (kinetic energy 45% O, 35% Bi and 17% V), 1.14 from that at 300 cm⁻¹ (82% O and 17% Mg) and 0.73 from that at 90 cm⁻¹ (56% O, 24% Bi and 19% V). The polar vibrations' mean frequency, weighted by what each adds and taken over inverse squares, is 105 cm⁻¹.", "Optical vibrations at Γ, without the longitudinal shift, run from 37 to 977 cm⁻¹, and number 117. The lowest one's kinetic energy is 79% Bi and 13% O, and the highest one's 78% O and 20% V. With the field that a long polar wave brings, the polar vibrations reach 970 cm⁻¹ at most, so the highest frequency is still the 977 of one that isn't polar."]}, "run_times": {"this_calculation": ["Our DFT code, r²SCAN DFPT Γ-point phonons, permittivity and Born charges with their ground state (40 atoms, 24 k-points, further k-points of its own for the field's response): 2.2 min on 16 vCPUs (AMD EPYC)."]}}